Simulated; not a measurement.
{"formula": "V4Mo3Ru", "space_group": "P4/mmm", "property": "Mössbauer parameters", "of": {"nucleus": "99Ru"}, "method": {"name": "r²SCAN", "program": "dft", "known_error": "In our tests its isomer shifts missed 11 measured ones by 0.06 mm/s on average, of a range of 1.9."}, "notes": ["The parameters are for atoms at rest. Velocities are for the γ ray of 89.4 keV. The coupling is eQVzz, for the excited level's tabulated quadrupole moment Q of +231 mb (Stone, IAEA, INDC(NDS)-0833, 2021).", "The isomer shift is against Ru metal, from the density at the nucleus by a straight line that is fitted to the measured shifts of 11 sites. Four of those are complex ions, which we calculated in salts of our own choice. We haven't compared this nucleus's calculated couplings with measured ones."], "structure": {"cell": {"a": 4.299, "c": 6.07}, "sites": [["V", "4i", 0, 0.5, 0.2512], ["Mo", "1a", 0, 0, 0], ["Mo", "1b", 0, 0, 0.5], ["Mo", "1c", 0.5, 0.5, 0], ["Ru", "1d", 0.5, 0.5, 0.5]], "relaxed_in": "r²SCAN", "starting_structure": "a guess, made by putting other elements into another crystal's structure, and relaxing or resizing it with learned potentials"}, "values": {"sites": {"Ru": {"isomer_shift_mm_per_s": 0.14, "quadrupole_coupling_mm_per_s": 0.03, "Vzz_1e21_V_per_m2": 0.36, "asymmetry": 0, "Vzz_axis": "along c"}}}, "ground_state": {"method": "r²SCAN", "program": "dft", "energy_above_hull_meV_per_atom": 0, "magnetic_order": "none"}, "notes_on_the_results": {"notes": ["By Löwdin's projections, Ru's d orbitals hold 7.30 electrons, and dxy + dx²−y² − (dxz + dyz)/2 − dz² is +0.01, with z along the axis of Vzz. These counts move charge from anions to cations, so they compare only between sites with like neighbours, and to about 0.03 electron. A positive imbalance makes Vzz more positive, but uneven p orbitals, which aren't counted, often outweigh it."]}, "run_times": {"this_property": ["r²SCAN single point with electric field gradients (8 atoms, 3,528 k-points): 13 s on 16 vCPUs (AMD EPYC).", "r²SCAN single point with electric field gradients (8 atoms, 1,694 k-points): 24 s on 4 vCPUs (AMD EPYC).", "r²SCAN single point (8 atoms, 768 k-points): 18 s on 4 vCPUs (AMD EPYC).", "Together these used 6.3 vCPU-minutes."]}}